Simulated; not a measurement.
{"formula": "La4Sb2N", "space_group": "I4/mmm", "property": "relaxed structure and formation energy", "method": {"name": "r²SCAN+rVV10", "program": "dft", "known_error": "On compounds with a large volume per atom in our tests, it missed measured formation enthalpies by 0.06 eV per atom and volumes by 1.7% on average. Its competing phases and elements may have used any of our builds. Put on one zero, their energies agreed within 0.13 meV per atom in nine of ten, but about one magnetic run in fifty ended in another state."}, "notes": ["A learned potential took the relaxation's first steps, and DFT finished it. No distortion of lower symmetry was looked for, except any that an order of spins or orbitals brings, so the crystal may be unstable against one.", "The values with spin–orbit coupling rest on a further run, with no atom moved and the spins started along c. All the others leave it out.", "The hull is built from a list of measured and predicted phases of these elements, in the same method. Most of those were relaxed by a learned potential and then loosely by DFT, which in a few left the potential's cell as it was.", "The states at the Fermi level are averaged over about 0.1 eV.", "A label such as La1 counts that element's sites, in the structure's order.", "The formation energy is relative to double hcp La, rhombohedral Sb and N₂ molecules.", "Our list of phases has no other structure of this formula, so none was compared."], "caution": "Some of these results are doubtful; see the notes after them.", "structure": {"cell": {"a": 4.899, "c": 17.076}, "sites": [["La", "4c", 0, 0.5, 0], ["La", "4e", 0, 0, 0.1666], ["Sb", "4e", 0, 0, 0.3588], ["N", "2a", 0, 0, 0]], "relaxed_in": "r²SCAN+rVV10", "before_relaxation": {"source": "a calculated one from the Alexandria database", "space_group": "I4/mmm", "cell": {"a": 4.926, "c": 17.061}, "sites": [["La", "4c", 0, 0.5, 0], ["La", "4e", 0, 0, 0.1651], ["Sb", "4e", 0, 0, 0.3583], ["N", "2a", 0, 0, 0]]}}, "values": {"formation_energy_eV_per_atom": -1.322, "energy_above_hull_meV_per_atom": 64, "cohesive_energy_eV_per_atom": 5.22, "band_gap_eV": 0.0, "states_at_fermi_level_per_eV_per_atom": 0.61, "unenhanced_sommerfeld_coefficient_mJ_per_K2_per_mol_of_atoms": 1.44, "density_g_per_cm3": 6.59, "volume_Å3_per_atom": 29.27, "magnetic_order": "ferromagnetic", "kind_of_order_is_decided_in_this_method": false, "net_moment_μB_per_formula_unit": 1.95, "formation_energy_with_spin_orbit_eV_per_atom": -1.324, "band_gap_with_spin_orbit_eV": 0.0, "states_at_fermi_level_with_spin_orbit_per_eV_per_atom": 0.61, "dimensions_of_bonding": 3, "is_polar": false, "nearest_neighbours_Å": {"La–N": 2.45, "La–Sb": 3.28}, "neighbours": {"La1": "2 N at 2.45 Å (180° apart), 4 Sb at 3.44 Å and 8 La (4 at 3.46 and 4 at 3.75 Å)", "La2": "1 N at 2.84 Å, 5 Sb (1 at 3.28 and 4 at 3.49 Å) and 4 La at 3.75 Å", "Sb": "9 La (1 at 3.28, 4 at 3.44 and 4 at 3.49 Å)", "N": "6 La (4 at 2.45 and 2 at 2.84 Å) [NLa₆ octahedron, uneven bonds]"}, "lowest_mixture_of_other_formulas": [{"formula": "La2SbN", "space_group": "P4/nmm", "share_of_atoms": 0.571, "formation_energy_eV_per_atom": -1.608, "structure_is_by_analogy": true}, {"formula": "La2Sb", "space_group": "I4/mmm", "share_of_atoms": 0.429, "formation_energy_eV_per_atom": -1.091, "structure_is_from": "the Materials Project"}], "energy_above_that_mixture_meV_per_atom": 64}, "notes_on_the_results": {"notes": ["A rougher run with slight opposed spins ended close enough in energy to parallel spins that those may not be the lowest, so the kind of order isn't decided.", "DFT often gives a metal weak moments that the real one lacks, so this one's may not be real."]}, "run_times": {"relaxation_and_ground_state": ["The learned potential PET-MAD, first guess at the structure, which DFT may not use (7 atoms): 12 s on 4 vCPUs (AMD EPYC).", "r²SCAN+rVV10 single point, 8 runs (7 atoms): from 9 s (147 k-points, light settings) to 38 s (147 k-points, spin-polarised, light settings) on 4 vCPUs (AMD EPYC), summing to 2.6 min.", "r²SCAN+rVV10 single point, 6 runs (14 atoms, 100 k-points, spin-polarised, light settings): 10 to 21 s each on 16 vCPUs (AMD EPYC), summing to 93 s.", "r²SCAN+rVV10 relaxation (7 atoms, 243 k-points, spin-polarised, 5 steps): 14 s on 16 vCPUs (AMD EPYC).", "r²SCAN+rVV10 single point with band energies (7 atoms, 392 k-points, bands at 127 k-points, spin-polarised): 19 s on 16 vCPUs (AMD EPYC).", "r²SCAN+rVV10 single point with density of states (7 atoms, 147 k-points, 1,176-point k-mesh for the density of states, spin-polarised): 12 s on 16 vCPUs (AMD EPYC).", "r²SCAN+rVV10+SOC single point with density of states (7 atoms, 147 k-points, 1,176-point k-mesh for the density of states): 44 s on 16 vCPUs (AMD EPYC).", "Together these used 60 vCPU-minutes."]}}